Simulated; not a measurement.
{"formula": "Sc12MgNi6", "space_group": "Im-3", "property": "magnetic ground state among collinear orders", "method": {"name": "r²SCAN", "program": "dft", "known_error": "On metals with no moment on V to Ni or in an f shell in our tests, it told rightly whether a magnet has a net moment or is an antiferromagnet in 4 of 7, gave moments to 7 of 18 that have no magnetic order, and made weak magnets' moments several times too large. Its competing phases and elements may have used any of our builds. Put on one zero, their energies agreed within 0.13 meV per atom in nine of ten, but about one magnetic run in fifty ended in another state."}, "notes": ["The moments are spins alone, and a site's is that within a sphere whose radius is about 0.4 of its atom's shortest bond."], "caution": "Some of these results are doubtful; see the notes after them.", "structure": {"cell": {"a": 9.065}, "sites": [["Sc", "24g", 0, 0.1887, 0.3004], ["Mg", "2a", 0, 0, 0], ["Ni", "12e", 0.1287, 0, 0.5]], "relaxed_in": "r²SCAN", "starting_structure": "a calculated one from the Alexandria database"}, "values": {"magnetic_order": "ferromagnetic", "kind_of_order_is_decided_in_this_method": false, "net_moment_μB_per_formula_unit": 2.45, "magnetisation_T": 0.077, "site_moments_μB": {"Sc": 0.06, "Mg": 0.05, "Ni": 0.05}, "spin_polarisation_at_fermi_level_percent": -23, "list_of_orders": [{"order": "parallel spins", "energy_meV_per_magnetic_atom": 0}, {"order": "no moments", "energy_meV_per_magnetic_atom": 1.8}]}, "ground_state": {"method": "r²SCAN", "program": "dft", "energy_above_hull_meV_per_atom": 50}, "notes_on_the_results": {"notes": ["By their coarse meshes of k-points, the list's energies can be several meV off.", "The polarisation is averaged over about 0.1 eV, and is negative since it favours the minority spin.", "The magnetic order is undecided, since the lowest states are too close to rank with confidence. One of them has no moments, and the values are for another. DFT often gives a metal weak moments that the real one lacks, so this one's may not be real.", "This is the lowest state found from eight collinear starts. The list's distances and energies, per Sc or Ni atom, are from rougher runs with fewer k-points, on the structure relaxed from parallel spins. With the full k-points, and relaxed only where that promised a gain, the best other state lies 1.7 meV per Sc or Ni atom higher."]}}